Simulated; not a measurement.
{"formula": "BaInGe2S6", "space_group": "C2/c", "property": "relaxed structure and formation energy", "method": {"name": "r²SCAN+rVV10", "program": "dft"}, "notes": ["A learned potential took the relaxation's first steps, and DFT finished it. No distortion of lower symmetry was looked for, except any that an order of spins or orbitals brings, so the crystal may be unstable against one.", "The hull is built from a list of measured and predicted phases of these elements, in the same method. Most of those were relaxed by a learned potential and then loosely by DFT, which in a few left the potential's cell as it was.", "The states at the Fermi level are averaged over about 0.1 eV.", "A label such as S1 counts that element's sites, in the structure's order.", "The formation energy is relative to bcc Ba, fcc In, diamond Ge and orthorhombic S₈.", "Our list of phases has no other structure of this formula, so none was compared."], "values": {"formation_energy_eV_per_atom": -0.866, "energy_above_hull_meV_per_atom": 98, "cohesive_energy_eV_per_atom": 4.01, "band_gap_eV": 0.0, "states_at_fermi_level_per_eV_per_atom": 0.14, "unenhanced_sommerfeld_coefficient_mJ_per_K2_per_mol_of_atoms": 0.32, "density_g_per_cm3": 4.0, "volume_Å3_per_atom": 24.47, "magnetic_order": "none", "dimensions_of_bonding": 3, "is_polar": false, "nearest_neighbours_Å": {"Ge–S": 2.24, "In–S": 2.58, "Ba–S": 3.18}, "neighbours": {"Ba": "10 S (8 at 3.18 to 3.32 and 2 at 4.10 Å) and 4 Ge (2 at 3.98 and 2 at 4.03 Å)", "In": "6 S (2 at 2.58, 2 at 2.68 and 2 at 2.77 Å) [InS₆ octahedron, angles 74 to 117°]", "Ge": "4 S (1 at 2.24, 1 at 2.25 and 2 at 2.30 Å) [GeS₄ tetrahedron, angles 107 to 117°]", "S1": "1 Ge at 2.24 Å, 2 In at 2.68 and 2.77 Å and 1 Ba at 3.20 Å", "S2": "2 Ge at 2.30 Å (135° apart) and 2 Ba at 3.18 and 3.32 Å", "S3": "1 Ge at 2.25 Å, 1 In at 2.58 Å (Ge–S–In 124°) and 2 Ba at 3.25 and 4.10 Å"}, "lowest_mixture_of_other_formulas": [{"formula": "BaGe2S5", "space_group": "Fd-3m", "share_of_atoms": 0.6, "formation_energy_eV_per_atom": -1.003, "structure_is_from": "the Materials Project"}, {"formula": "In2S3", "space_group": "I4_1/amd", "share_of_atoms": 0.25, "formation_energy_eV_per_atom": -0.772, "structure_is_from": "the Materials Project"}, {"formula": "BaGeS3", "space_group": "P2_1/c", "share_of_atoms": 0.125, "formation_energy_eV_per_atom": -1.35, "structure_is_from": "the Materials Project"}, {"formula": "Ge", "share_of_atoms": 0.025}], "energy_above_that_mixture_meV_per_atom": 98}, "structure": {"cell": {"a": 12.313, "b": 11.457, "c": 7.317, "beta": 108.5}, "sites": [["Ba", "4e", 0, 0.1835, 0.25], ["In", "4e", 0, 0.6031, 0.25], ["Ge", "8f", 0.2048, 0.0944, 0.7709], ["S", "8f", 0.1035, 0.4167, 0.1306], ["S", "8f", 0.1358, 0.0265, 0.0079], ["S", "8f", 0.1572, 0.2785, 0.6692]], "relaxed_in": "r²SCAN+rVV10", "before_relaxation": {"source": "a calculated one from the Alexandria database", "space_group": "C2/c", "cell": {"a": 12.573, "b": 11.694, "c": 7.375, "beta": 108.52}, "sites": [["Ba", "4e", 0, 0.1842, 0.25], ["In", "4e", 0, 0.6058, 0.25], ["Ge", "8f", 0.2066, 0.0944, 0.7759], ["S", "8f", 0.103, 0.4169, 0.1293], ["S", "8f", 0.1359, 0.0246, 0.0096], ["S", "8f", 0.155, 0.2757, 0.6701]]}}, "notes_on_the_results": {"notes": ["Through its 10 S, Ba shares edges with 4 Ba, 3 In and 6 Ge, and corners with 2 In and 2 Ge. Through its 6 S, In shares edges with 3 Ba and 2 In, and corners with 2 Ba and 6 Ge. Through its 4 S, Ge shares edges with 3 Ba, and corners with 1 Ba, 3 In and 2 Ge (Ge–S–Ge 135°).", "No moments survive from a start with parallel spins.", "Its electrons could fill whole bands, but these overlap the next by at least 1.25 eV."], "on_the_method": {"known_error": "On compounds with a large volume per atom in our tests, it missed measured formation enthalpies by 0.06 eV per atom and volumes by 1.7% on average. Its competing phases and elements may have used any of our builds. Put on one zero, their energies agreed within 0.13 meV per atom in nine of ten, but about one magnetic run in fifty ended in another state."}}, "run_times": {"relaxation_and_ground_state": ["The learned potential PET-MAD, first guess at the structure, which DFT may not use (20 atoms): 19 s on 4 vCPUs (AMD EPYC).", "r²SCAN+rVV10 single point, 4 runs (20 atoms): from 10 s (75 k-points, light settings) to 26 s (196 k-points) on 16 vCPUs (AMD EPYC), summing to 61 s.", "r²SCAN+rVV10 relaxation (20 atoms, 90 k-points, 9 steps): 38 s on 16 vCPUs (AMD EPYC).", "r²SCAN+rVV10 single point with band energies (20 atoms, 96 k-points, bands at 152 k-points): 27 s on 16 vCPUs (AMD EPYC).", "Together these used 35 vCPU-minutes."]}}